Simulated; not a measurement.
{"formula": "La3Al5S12", "space_group": "Ia-3d", "property": "elastic stiffness", "method": {"name": "r²SCAN, from the stresses under strains of about 1% with the atoms relaxed, at 0 K", "program": "dft", "known_error": "In our tests of r²SCAN on semiconductors and insulators without moments, the bulk modulus was typically 6% from the measured one (167 crystals), and the shear modulus 4%, mostly too high (57)."}, "notes": ["The constants are the independent ones, in Voigt's notation.", "The first three moduli are a polycrystal's, as Hill's means of Reuss's and Voigt's bounds, and they give the sound speeds and the Debye temperature. The hydrostatic bulk modulus is a single crystal's, in the limit of zero pressure. The minimum conductivity is Cahill's estimate of what vibrations alone would carry in the same solid fully disordered, at high temperature, and isn't the crystal's.", "An elastically stable crystal can still have unstable vibrations.", "The remaining notes are on the crystal's structure and ground state.", "The gap in r²SCAN is typically 20 to 30% too narrow, by our tests."], "structure": {"cell": {"a": 15.182}, "sites": [["La", "24c", 0.125, 0, 0.25], ["Al", "16a", 0, 0, 0], ["Al", "24d", 0.375, 0, 0.25], ["S", "96h", 0.0315, 0.0538, 0.6475]], "relaxed_in": "r²SCAN", "starting_structure": "a calculated one from the Open Quantum Materials Database"}, "values": {"bulk_modulus_GPa": 79.8, "shear_modulus_GPa": 38.1, "young_modulus_GPa": 98.6, "poisson_ratio": 0.29, "elastically_stable": true, "elastic_constants_GPa": {"C11": 124, "C12": 57.6, "C44": 41.6}, "density_g_per_cm3": 3.55, "hydrostatic_bulk_modulus_GPa": 79.8, "bulk_modulus_bounds_GPa": [79.8, 79.8], "shear_modulus_bounds_GPa": [37.9, 38.3], "universal_anisotropy_index": 0.06, "bulk_over_shear_modulus": 2.1, "young_moduli_along_x_y_z_GPa": [87.8, 87.8, 87.8], "linear_compressibilities_along_x_y_z_per_TPa": [4.18, 4.18, 4.18], "longitudinal_sound_speed_km_per_s": 6.06, "transverse_sound_speed_km_per_s": 3.27, "mean_sound_speed_km_per_s": 3.65, "debye_temperature_K": 389, "minimum_lattice_thermal_conductivity_W_per_m_K": 0.9}, "ground_state": {"method": "r²SCAN", "program": "dft", "energy_above_hull_meV_per_atom": 0, "magnetic_order": "none"}, "run_times": {"this_property": ["r²SCAN relaxation in a fixed cell for the elastic constants, 3 runs (80 atoms, 3×3×3 k-mesh): from 16 s (1 step) to 93 s (5 steps) on 16 vCPUs (AMD EPYC), summing to 2.9 min."]}}